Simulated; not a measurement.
{"formula": "Ti6MnAs2", "space_group": "P-62m", "property": "magnetocrystalline anisotropy and orbital moments", "method": {"name": "r²SCAN with spin–orbit coupling, in the projected form, by second variation, summed by tetrahedra", "program": "dft", "known_error": "On 20 ferromagnetic metals in our tests, given their measured structures and orders, it had the measured easy direction for 16 and the anisotropy constant within a factor of two for 10, but another order can reverse its sign. r²SCAN has no unique form for spins that can tilt. On 60 random magnets with small cells, in the DFT code but with smearing, older PAW data and coarser k-meshes, the spin–orbit part in its multicollinear form, which we trust less, differed from the projected form's by a median of 21%, and had the other sign for 6. In the projected form, second variation came within 10% of self-consistent runs for 56 of the 58 of those that had both."}, "notes": ["The anisotropy field is 2K/M, the magnetic hardness is √(K/μ₀M²), and the bound on the energy product is for a coercivity as large as that field.", "The anisotropy is for 0 K, and includes the dipolar energy. We haven't tested the orbital moments against measurements.", "An element's sites are numbered as they come in the structure.", "The remaining notes are on the crystal's structure and ground state.", "r²SCAN can give a metal moments that are too large, or that the real one lacks, and can choose the wrong order."], "values": {"anisotropy_constant_MJ_per_m3": 0.11, "anisotropy_energy_meV_per_magnetic_atom": 0.1, "easy_axis": "c", "direction_is_clear_of_the_k_point_error": true, "anisotropy_field_T": 1.0, "magnetic_hardness_parameter": 1.33, "bound_on_the_energy_product_kJ_per_m3": 16, "spin_magnetisation_T": 0.28, "orbital_moments_μB": {"spins along c": {"Ti1": -0.004, "Ti2": -0.005, "Mn": 0.006}, "spins along a": {"Ti1": -0.006, "Ti2": -0.004, "Mn": 0.002}}}, "structure": {"cell": {"a": 6.907, "c": 3.445}, "sites": [["Ti", "3f", 0.412, 0, 0], ["Ti", "3g", 0.7515, 0, 0.5], ["Mn", "1a", 0, 0, 0], ["As", "2d", "1/3", "2/3", 0.5]], "relaxed_in": "r²SCAN", "starting_structure": "a calculated one from the Open Quantum Materials Database"}, "ground_state": {"method": "r²SCAN", "program": "dft", "energy_above_hull_meV_per_atom": 38, "magnetic_order": "ferromagnetic"}, "notes_on_the_results": {"notes": ["Spin–orbit coupling is added to the collinear state by second variation. In r²SCAN the spin moments within atomic spheres are Ti1 0.26, Ti2 0.08, Mn 2.09 μB.", "The easy axis is c. Spins at right angles to it, along a, cost 0.100 meV per magnetic atom more, so K = 0.112 MJ/m³, to within about 0.012 from the k-points and how they are summed.", "In meV per magnetic atom, the energy along a less that along c is made of +0.082 from spin–orbit coupling in second variation with smearing, +0.007 from removing the smearing and +0.011 from the dipolar fields between the atoms (without a sample's shape). Half the change in each element's spin–orbit energy is Ti +0.046, Mn +0.022, As +0.014. That splits what two elements cause together equally between them, and would add up to the first part if second order were exact.", "Orbital moments are means over a site's atoms, projected on orthogonalised (Löwdin) atomic orbitals, in second variation, and positive where parallel to the atom's spin.", "The dipolar part is summed over the spin density of the run without spin–orbit coupling. It leaves out each atom's field on itself, taking an atom to be all the points that lie nearest to it. With touching spheres as the atoms, it would be +0.008 meV per magnetic atom, in place of +0.011.", "In its projected form, r²SCAN sees the spin density only along the direction that is being tested, so a tilt of the spins away from that direction has no exchange field.", "The finest k-mesh has 3,168 points. The directions' energies are summed on it by tetrahedra, which have no smearing but converge more slowly with the k-mesh. The density, the spin and orbital moments and the elements' shares have a Gaussian smearing of 0.1 eV. The PAW data and the cutoff, of 528 eV, are the defaults of the DFT code."]}, "run_times": {"this_property": ["r²SCAN single point (9 atoms, 396 k-points, spin-polarised): 42 s on 4 vCPUs (Intel Xeon).", "NumPy and SciPy, dipolar sum over the spin density: 7 s on 4 vCPUs (Intel Xeon).", "r²SCAN single point with force-theorem magnetic anisotropy, continued from the converged state (9 atoms, 396 k-points, 3,168-point k-mesh for the non-self-consistent bands, spin-polarised): 4.8 min on 4 vCPUs (Intel Xeon).", "Together these used 22 vCPU-minutes."]}}